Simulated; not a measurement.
{"material": "amorphous Al₃O₃N", "defect": "interstitial Ag", "method": "These results are calculated by density functional theory, in the hybrid HSE06 unless a key names another functional. The film is modelled by 6 periodic cells, with no surface, which were chosen from 12 for a low energy and a wide gap. First the learned potential PET-MAD-S 1.6 quenched them from the melt at about 60 K/ps, with springs to keep hot anions from pairing. r²SCAN then aged each by keeping whichever of over 100 local disturbances lowered it, and r²SCAN+rVV10 relaxed it to zero stress. Plain r²SCAN then relaxed its atoms once more. Each site is a random hollow of a cell. The film only relaxes about the defect, and isn't melted or annealed with it, so an impurity that was there during growth may be bonded otherwise. The search can move the defect by a bond or more, and to another place at each charge. Our plane-wave PAW DFT code relaxed each charge at fixed volume and spin, first in r²SCAN (500 eV) from distorted starts and from the neighbouring charges' structures, and then in HSE06 (450 eV) from the best of those, and at some sites also from the bond that two holes make in the cell with nothing added, at the k-point (¼, ¼, ¼), with Γ too for the band edges. Spin–orbit coupling and zero-point motion are left out. Charged cells have Kumagai and Oba's correction, and vertical levels that of Gake et al., both in our own code, with the film's dielectric constants from perturbation theory in r²SCAN, at Γ in one to three of its cells. A carrier that is trapped away from the defect gets a point charge of its own, even in a neutral cell. Where such a neutral has one pair and no spin, the defect's point charge is shifted by the dipole of the ions' moves. With a distant carrier the correction is rough, and can be off by more than the error stated below.", "known_error": "In our tests, mostly on vacancies, H and main-group guests in oxides and nitrides, a site's thermodynamic level in HSE06 moved by 0.05 eV in VASP at the same structures (root mean square), by 0.2 in a cell four times as large, and by 0.2 with 60% more starts, which moved a mean of six sites by 0.1. Most hardly moved, and a few by 1 eV or more. Those starts moved HSE06's vertical levels by 0.4 eV, and formation energies in both HSE06 and r²SCAN by 0.2, apart from two sites in Si₃N₄. Where we compared them, HSE06's gaps of such cells lay from about 1.5 eV under measured ones (SiO₂ and AlN) to about 1 over (Nb₂O₅), so whether a level near an edge is in a real film's gap isn't settled.", "check_against_measurements": "We found no measured level of an identified defect in an amorphous nitride. In HSE06, eleven vertical levels in amorphous oxides were 0.9 eV from measured absorption, photoemission and detrapping energies (root mean square), which misses our bar of 0.6, though an absorption also has the attraction that these leave out. The error in a change was 1.2 eV, against 2.1 for predicting none. HSE06's thermodynamic levels in two silicate glasses failed against redox potentials in melts: under 80% of pairs were in order, and changes were worse than predicting none. A melt compensates each charge and these cells don't, and the errors follow the defect's charge, by about 1 eV for each unit.", "definitions": "A level is the Fermi level at which two relaxed charges are equal in energy, whatever barrier lies between them. A vertical level keeps the atoms of its first charge, and has no attraction between electron and hole. Each method's edges are its own highest filled and lowest empty levels of the same cell with nothing added. They can be tail states, and they and the film's own traps can lie on the miscoordinated atoms that a fast quench leaves. U is the level at which a charge gains an electron less that at which it loses one. It is given only at sites where every carrier is on or beside the defect, and the spin on the Ag changes in both steps with no bond between anions made or broken, so its mean needn't be the difference of the mean levels. A carrier counts as spread if under about half of it lies in a sphere of 15 atoms' volume. So small a cell can't hold a shallow, hydrogen-like state. A state with no unpaired electron is spin-restricted. Each method has its own state of each charge, which is the lowest that it found before any correction, except that one with a spread carrier has to be 0.7 eV lower to count, and one with a carrier trapped elsewhere 0.5 eV. Charges that weren't tried can be lower, as the film itself can trap further carriers. A bond is any contact within 0.45 Å of the covalent radii's sum that no third atom bridges at over 80°. But two cations, or two anions, that have two N or O neighbours in common count as bonded only if they share a filled orbital near the gap. Formation energies have the Fermi level at the method's own valence edge, and exchange atoms with fcc Ag. They leave out what the glass itself gained, where undoing the defect shows a gain. If the Ag held all the change, its formal valence would be the charge. An atom's spin or share is that in its Voronoi cell. Where a state lists contacts between the film's cations, two that have an N or O neighbour in common appear only if they share a filled orbital near the gap. A real bond can be missing from that list.", "charges_tried": ["+3", "+2", "+1", "0", "−1"], "site": "2 of 6", "place_angstrom": [1.63, 3.25, 1.51], "the_host_cells_atoms_by_number_of_bonds_in_r2scan": {"Al": {"4": 33, "5": 14, "6": 1}, "N": {"4": 16}, "O": {"2": 1, "3": 46, "4": 1}}, "structure_before_relaxing_made_from_the_r2scan_host": {"lattice_angstrom": [[10.83, -0.021, -0.147], [-0.018, 10.621, 0.015], [-0.146, 0.015, 10.441]], "positions_angstrom": {"Al1": [10.69, 5.09, 6.1], "Al2": [5.33, 10.4, 3.78], "Al3": [3.83, 0.73, 1.38], "Al4": [0.95, 2.64, 6.53], "Al5": [10.08, 8.61, 6.7], "Al6": [8.13, 3.46, 7.27], "Al7": [7.91, 5.09, 4.01], "Al8": [6.47, 2.72, 2.48], "Al9": [2.58, 6.71, 5.22], "Al10": [0.28, -0.1, 8.35], "Al11": [0.52, 5.83, 0.44], "Al12": [1.4, 1.16, 0.45], "Al13": [2.4, 9.8, 6.02], "Al14": [5.52, 9.74, 6.76], "Al15": [6.26, 5.84, 8.37], "Al16": [10.57, 10.01, 4.4], "Al17": [7.61, 9.39, 5.25], "Al18": [5.13, 4.28, 5.08], "Al19": [6.81, 8.02, 2.64], "Al20": [9.78, 3.62, 1.84], "Al21": [5.9, 6.08, 0.78], "Al22": [2.0, 3.89, 9.03], "Al23": [5.61, 6.8, 5.37], "Al24": [7.56, 3.8, 10.16], "Al25": [9.07, 10.27, 0.11], "Al26": [6.55, 1.73, 5.51], "Al27": [9.34, 2.59, 4.32], "Al28": [3.84, 0.28, 8.81], "Al29": [3.45, 6.28, -0.08], "Al30": [4.07, 6.45, 3.14], "Al31": [4.03, 7.61, 7.81], "Al32": [8.48, 0.0, 2.88], "Al33": [1.47, 7.63, 7.89], "Al34": [8.14, 0.36, 7.85], "Al35": [9.42, 7.2, 4.07], "Al36": [9.36, 6.21, 8.26], "Al37": [2.45, 9.14, 3.05], "Al38": [1.61, 2.55, 3.37], "Al39": [6.6, 0.96, -0.03], "Al40": [2.16, 9.0, 0.1], "Al41": [8.26, 7.08, 0.03], "Al42": [3.68, 1.49, 5.9], "Al43": [1.11, 5.94, 3.24], "Al44": [5.14, 3.01, 8.13], "Al45": [5.31, 8.86, -0.07], "Al46": [10.78, 8.47, 1.59], "Al47": [10.2, 2.21, 9.25], "Al48": [3.98, 3.88, 2.24], "N49": [4.31, 5.56, 1.53], "N50": [4.08, 5.74, 4.91], "N51": [10.48, 0.5, 9.99], "N52": [4.77, 9.23, 8.45], "N53": [2.74, 0.24, 10.27], "N54": [6.61, 7.81, 0.82], "N55": [2.71, 8.03, 6.5], "N56": [2.49, 7.31, 3.38], "N57": [9.31, 8.7, 5.09], "N58": [7.06, 0.17, 6.4], "N59": [6.74, 4.03, 8.42], "N60": [4.36, 10.44, 5.41], "N61": [8.26, 3.55, 3.0], "N62": [5.06, 2.73, 6.18], "N63": [-0.16, 6.99, 7.38], "N64": [7.04, 9.61, 3.5], "O65": [1.22, 4.16, 7.43], "O66": [0.57, 9.86, 6.54], "O67": [10.7, 7.27, 2.91], "O68": [7.95, 6.73, 3.15], "O69": [5.43, 3.91, 3.37], "O70": [5.04, 6.16, 9.61], "O71": [2.9, 0.61, 7.28], "O72": [1.05, 7.47, 0.61], "O73": [1.55, 9.93, 4.37], "O74": [9.31, 0.78, 4.34], "O75": [8.66, 2.04, 8.21], "O76": [3.65, 3.57, 8.73], "O77": [5.44, 7.45, 3.58], "O78": [5.31, 1.39, 8.89], "O79": [1.87, 5.15, 10.28], "O80": [1.11, 5.73, 5.05], "O81": [7.54, -0.07, 9.43], "O82": [1.16, 2.73, -0.46], "O83": [10.95, 5.01, 1.82], "O84": [4.59, 2.29, 1.76], "O85": [6.26, 1.41, 3.76], "O86": [10.7, 2.56, 2.94], "O87": [9.31, 8.52, 0.47], "O88": [3.93, 10.11, 2.73], "O89": [5.23, 6.51, 7.14], "O90": [6.66, 5.3, 5.25], "O91": [7.48, 5.35, 0.52], "O92": [7.72, 6.85, 8.64], "O93": [2.14, 1.5, 2.04], "O94": [9.98, 9.72, 2.68], "O95": [10.52, 3.32, 5.43], "O96": [9.37, 5.64, 4.89], "O97": [2.41, 4.09, 3.03], "O98": [6.35, 8.34, 5.93], "O99": [9.41, 3.28, 0.08], "O100": [9.66, 6.06, 9.97], "O101": [9.35, 4.68, 7.42], "O102": [9.41, 9.77, 7.85], "O103": [1.44, 9.54, 1.67], "O104": [2.12, 2.13, 5.17], "O105": [2.76, 6.8, 8.72], "O106": [6.78, 2.63, 0.64], "O107": [5.39, 10.5, 0.67], "O108": [8.13, 0.56, 1.3], "O109": [7.92, 2.83, 5.64], "O110": [3.71, 8.1, 0.36], "O111": [0.3, 1.59, 7.77], "O112": [1.25, 9.09, 8.89], "Ag113": [1.63, 3.25, 1.51]}}, "gap_in_hse06_ev": 4.77, "gap_in_r2scan_ev": 3.84, "levels": [{"charges": "+3/+2", "above_valence_edge_in_hse06_ev": 0.59, "below_conduction_edge_in_hse06_ev": 4.17, "above_valence_edge_in_r2scan_ev": -0.61, "notes_on_hse06": ["Here a carrier lies mainly on the film's atoms beyond the defect's first neighbours at charge +3, in a trap that the film has anyway or that the defect made."]}, {"charges": "+2/+1", "above_valence_edge_in_hse06_ev": 0.51, "below_conduction_edge_in_hse06_ev": 4.26, "above_valence_edge_in_r2scan_ev": 0.01}, {"charges": "+1/0", "above_valence_edge_in_hse06_ev": 4.15, "below_conduction_edge_in_hse06_ev": 0.62, "above_valence_edge_in_r2scan_ev": 3.36}, {"charges": "0/−1", "above_valence_edge_in_hse06_ev": 3.68, "below_conduction_edge_in_hse06_ev": 1.08, "above_valence_edge_in_r2scan_ev": 2.93}, {"charges": "+3/+1", "above_valence_edge_in_hse06_ev": 0.55, "below_conduction_edge_in_hse06_ev": 4.21, "above_valence_edge_in_r2scan_ev": -0.3, "notes_on_hse06": ["Here a carrier lies mainly on the film's atoms beyond the defect's first neighbours at charge +3, in a trap that the film has anyway or that the defect made."]}, {"charges": "+1/−1", "above_valence_edge_in_hse06_ev": 3.92, "below_conduction_edge_in_hse06_ev": 0.85, "above_valence_edge_in_r2scan_ev": 3.15}], "vertical_levels": [{"from_charge": "+2", "to_charge": "+1", "above_valence_edge_in_hse06_ev": 1.69, "below_conduction_edge_in_hse06_ev": 3.07}, {"from_charge": "+1", "to_charge": "+2", "above_valence_edge_in_hse06_ev": -0.77, "below_conduction_edge_in_hse06_ev": 5.53, "notes_on_hse06": ["Here it lies within the valence band."]}, {"from_charge": "0", "to_charge": "+1", "above_valence_edge_in_hse06_ev": 2.89, "below_conduction_edge_in_hse06_ev": 1.87}, {"from_charge": "0", "to_charge": "−1", "above_valence_edge_in_hse06_ev": 5.17, "below_conduction_edge_in_hse06_ev": -0.4, "notes_on_hse06": ["Here it lies within the conduction band."]}, {"from_charge": "−1", "to_charge": "0", "above_valence_edge_in_hse06_ev": 1.99, "below_conduction_edge_in_hse06_ev": 2.77}], "u_by_charge_in_hse06_ev": {"+1": 3.64, "0": -0.47}, "states_in_hse06": [{"charge": "+3", "unpaired_electrons": 0, "carriers": "some trapped elsewhere in the film", "lowest_of_the_charges_tried_at_fermi_levels": "below 0.55 eV", "formation_energy_in_r2scan_ev": 1.08, "correction_included_in_hse06_ev": 2.54, "bonds_of_the_added_Ag": "N at 2.20, O at 2.27, Al at 2.45, O at 2.52, Al at 2.86 Å", "new_bonds_between_anions": ["N50–O89 at 1.50 Å"], "trapped_pairs": [{"what": "two holes, in a new bond", "mainly_on": [{"atom": "N50", "from_the_added_atom_angstrom": 6.3, "bonds": "O at 1.50, Al at 1.88, Al at 1.90, Al at 1.92 Å"}, {"atom": "O89", "from_the_added_atom_angstrom": 5.6, "bonds": "N at 1.50, Al at 1.88, Al at 1.91 Å"}]}], "other_minima": [{"uncorrected_energy_over_this_in_hse06_ev": 0.29, "unpaired_electrons": 2}, {"uncorrected_energy_over_this_in_hse06_ev": 0.56, "unpaired_electrons": 0, "carriers": "on or beside the defect"}], "unpaired_electrons_tried_in_either_method": [0, 2], "starts": {"HSE06": 3, "r²SCAN": 26}, "largest_force_ev_per_angstrom": 0.044, "relaxed_positions_of_atoms_that_moved_over_0.15_angstrom": {"Al1": [10.77, 5.02, 5.95], "Al10": [0.38, -0.06, 8.5], "Al11": [0.43, 5.38, 0.24], "Al12": [1.31, 0.41, 0.83], "Al15": [6.37, 5.82, 8.07], "Al16": [10.48, 9.97, 4.19], "Al18": [5.26, 4.29, 5.22], "Al21": [5.99, 6.17, 0.55], "Al22": [1.8, 4.07, 8.7], "Al23": [5.77, 6.88, 4.97], "Al29": [3.75, 5.52, -0.57], "Al30": [4.01, 7.02, 2.2], "Al33": [1.47, 7.82, 7.87], "Al36": [9.43, 6.2, 8.12], "Al40": [2.19, 8.2, 0.07], "Al41": [8.32, 7.09, -0.17], "Al46": [10.71, 8.27, 1.48], "Al48": [4.01, 4.02, 2.33], "N49": [4.44, 5.47, 1.22], "N50": [4.32, 5.89, 5.62], "N53": [2.74, 0.62, 10.32], "N56": [2.63, 7.26, 3.34], "O65": [1.4, 4.19, 7.04], "O66": [0.77, 9.76, 6.83], "O69": [5.37, 4.07, 3.49], "O70": [5.17, 6.36, 9.31], "O72": [1.01, 7.07, 0.73], "O73": [1.44, 9.81, 4.42], "O76": [3.69, 4.06, 8.71], "O77": [5.41, 7.31, 3.28], "O78": [5.23, 1.52, 8.95], "O79": [2.01, 4.96, 10.28], "O80": [1.21, 5.74, 4.94], "O82": [0.36, 3.81, -0.95], "O84": [4.51, 2.35, 1.97], "O87": [9.35, 8.52, 0.31], "O89": [4.83, 6.19, 7.0], "O92": [7.75, 6.87, 8.41], "O93": [2.01, 1.28, 2.24], "O94": [9.92, 9.68, 2.52], "O96": [9.48, 5.59, 4.78], "O99": [9.22, 3.12, 0.21], "O101": [9.37, 4.72, 7.23], "O103": [1.45, 9.33, 1.52], "O105": [2.72, 7.0, 9.02], "O106": [6.63, 2.71, 0.69], "O110": [3.87, 8.16, 0.76], "O111": [0.51, 1.66, 7.94], "O112": [1.31, 9.08, 9.15], "Ag113": [2.5, 2.75, 0.26]}}, {"charge": "+2", "unpaired_electrons": 1, "carriers": "on or beside the defect", "formation_energy_in_r2scan_ev": 0.47, "correction_included_in_hse06_ev": 1.31, "bonds_of_the_added_Ag": "N at 2.18, O at 2.30, O at 2.31, O at 2.32 Å", "atoms_with_most_spin": [{"atom": "N53", "spin": 0.4, "from_the_added_atom_angstrom": 2.2, "bonds": "Al at 1.89, Al at 1.89, Al at 1.90, Ag at 2.18 Å"}, {"atom": "Ag113", "spin": 0.32}], "other_minima": [{"uncorrected_energy_over_this_in_hse06_ev": 0.11, "unpaired_electrons": 1}, {"uncorrected_energy_over_this_in_hse06_ev": 2.86, "unpaired_electrons": 1, "carriers": "some trapped elsewhere in the film"}], "unpaired_electrons_tried_in_either_method": [1], "starts": {"HSE06": 3, "r²SCAN": 19}, "largest_force_ev_per_angstrom": 0.02, "relaxed_positions_of_atoms_that_moved_over_0.15_angstrom": {"Al8": [6.63, 2.75, 2.55], "Al10": [0.42, 0.02, 8.41], "Al11": [0.52, 5.39, 0.25], "Al12": [1.25, 0.53, 0.85], "Al16": [10.53, 10.01, 4.23], "Al22": [2.07, 4.63, 8.63], "Al29": [3.64, 6.2, 0.03], "Al40": [2.04, 8.44, 0.11], "Al43": [1.06, 5.99, 3.1], "Al46": [10.66, 8.34, 1.49], "Al47": [10.27, 2.43, 9.22], "N49": [4.49, 5.58, 1.62], "N51": [10.52, 0.66, 10.02], "N53": [2.71, 0.6, 10.26], "O65": [1.36, 4.42, 7.05], "O66": [0.74, 9.84, 6.73], "O72": [0.99, 7.16, 0.66], "O75": [8.79, 2.12, 8.15], "O76": [3.57, 3.71, 8.51], "O79": [2.22, 5.03, 10.48], "O80": [1.03, 5.8, 4.89], "O82": [0.62, 3.92, -0.95], "O84": [4.36, 2.35, 1.62], "O87": [9.34, 8.58, 0.31], "O93": [2.03, 1.3, 2.22], "O94": [10.0, 9.76, 2.52], "O102": [9.51, 9.93, 7.86], "O103": [1.44, 9.43, 1.49], "O105": [2.64, 6.61, 8.69], "O111": [0.56, 1.75, 7.92], "O112": [1.36, 9.09, 9.02], "Ag113": [2.78, 2.76, -0.03]}}, {"charge": "+1", "unpaired_electrons": 0, "carriers": "on or beside the defect", "lowest_of_the_charges_tried_at_fermi_levels": "above 0.55 eV and below 3.92 eV", "formation_energy_in_r2scan_ev": 0.48, "correction_included_in_hse06_ev": 0.49, "bonds_of_the_added_Ag": "O at 2.29, N at 2.32, Al at 2.62, Al at 2.71 Å", "unpaired_electrons_tried_in_either_method": [0, 2], "starts": {"HSE06": 1, "r²SCAN": 14}, "largest_force_ev_per_angstrom": 0.028, "relaxed_positions_of_atoms_that_moved_over_0.15_angstrom": {"Al10": [0.4, 0.03, 8.38], "Al11": [0.55, 5.49, 0.25], "Al12": [1.27, 0.55, 0.87], "Al22": [2.07, 4.64, 8.66], "Al29": [3.59, 6.26, 0.05], "Al40": [2.12, 8.74, 0.07], "Al43": [1.07, 5.99, 3.1], "Al46": [10.7, 8.35, 1.47], "Al47": [10.29, 2.47, 9.23], "N49": [4.48, 5.57, 1.61], "N51": [10.54, 0.68, 10.02], "O65": [1.35, 4.44, 7.06], "O72": [1.05, 7.3, 0.56], "O75": [8.8, 2.13, 8.14], "O76": [3.59, 3.76, 8.5], "O79": [2.19, 5.08, 10.49], "O80": [1.02, 5.81, 4.89], "O81": [7.55, 0.09, 9.38], "O82": [0.6, 3.98, -0.97], "O87": [9.32, 8.61, 0.32], "O93": [2.07, 1.34, 2.21], "O102": [9.5, 9.93, 7.87], "O105": [2.66, 6.59, 8.65], "O111": [0.57, 1.78, 7.93], "Ag113": [2.71, 2.53, -0.29]}}, {"charge": "0", "unpaired_electrons": 1, "carriers": "on or beside the defect", "formation_energy_in_r2scan_ev": 3.85, "bonds_of_the_added_Ag": "O at 2.33, O at 2.53, N at 2.56, Al at 2.58, Al at 2.85 Å", "atoms_with_most_spin": [{"atom": "Ag113", "spin": 0.31}, {"atom": "Al12", "spin": 0.14, "from_the_added_atom_angstrom": 2.6, "bonds": "O at 1.79, N at 1.85, N at 1.91, O at 1.95, Ag at 2.58 Å"}], "other_minima": [{"uncorrected_energy_over_this_in_hse06_ev": 0.19, "unpaired_electrons": 1}], "unpaired_electrons_tried_in_either_method": [1], "starts": {"HSE06": 2, "r²SCAN": 11}, "largest_force_ev_per_angstrom": 0.03, "relaxed_positions_of_atoms_that_moved_over_0.15_angstrom": {"Al4": [1.03, 2.78, 6.54], "Al10": [0.38, 0.05, 8.39], "Al11": [0.52, 5.56, 0.23], "Al12": [1.31, 0.69, 0.83], "Al22": [2.02, 4.65, 8.66], "Al25": [9.06, 10.42, 0.08], "Al29": [3.58, 6.26, 0.03], "Al34": [8.21, 0.51, 7.83], "Al40": [2.13, 8.83, 0.07], "Al43": [1.02, 6.07, 3.09], "Al46": [10.68, 8.41, 1.45], "Al47": [10.36, 2.51, 9.27], "N49": [4.46, 5.54, 1.59], "N51": [10.52, 0.66, 10.01], "N53": [2.73, 0.11, 10.36], "O65": [1.37, 4.46, 7.02], "O67": [10.58, 7.31, 2.82], "O75": [8.83, 2.16, 8.16], "O76": [3.58, 3.79, 8.52], "O78": [5.17, 1.47, 8.95], "O79": [2.13, 5.14, 10.48], "O80": [1.0, 5.84, 4.87], "O81": [7.55, 0.13, 9.4], "O82": [0.48, 4.17, -1.08], "O87": [9.27, 8.65, 0.35], "O93": [2.16, 1.21, 2.32], "O97": [2.52, 3.95, 3.05], "O101": [9.27, 4.83, 7.27], "O102": [9.48, 9.94, 7.85], "O105": [2.66, 6.6, 8.63], "O111": [0.58, 1.8, 7.94], "Ag113": [2.66, 2.64, -0.19]}}, {"charge": "−1", "unpaired_electrons": 0, "carriers": "on or beside the defect", "lowest_of_the_charges_tried_at_fermi_levels": "above 3.92 eV", "formation_energy_in_r2scan_ev": 6.78, "correction_included_in_hse06_ev": -0.18, "bonds_of_the_added_Ag": "O at 2.30, O at 2.32, Al at 2.38, Al at 2.44, Al at 2.68 Å", "unpaired_electrons_tried_in_either_method": [0], "starts": {"HSE06": 1, "r²SCAN": 14}, "largest_force_ev_per_angstrom": 0.042, "relaxed_positions_of_atoms_that_moved_over_0.15_angstrom": {"Al7": [7.78, 4.99, 3.98], "Al8": [6.73, 2.62, 2.43], "Al11": [0.42, 5.96, 0.38], "Al18": [5.02, 4.09, 4.96], "Al38": [1.88, 2.45, 3.54], "Al42": [3.7, 1.62, 5.68], "Al43": [1.0, 6.13, 3.24], "Al48": [4.25, 3.61, 2.44], "N61": [8.4, 3.48, 2.99], "O67": [10.6, 7.38, 2.95], "O69": [5.84, 3.99, 3.26], "O79": [1.76, 5.23, 10.2], "O83": [10.78, 5.16, 1.78], "O84": [4.88, 2.1, 1.74], "O85": [6.42, 1.38, 3.79], "O86": [10.87, 2.57, 2.99], "O93": [2.27, 1.43, 2.07], "O97": [3.73, 2.78, 4.09], "O104": [1.88, 1.91, 5.33], "O106": [6.91, 2.66, 0.57], "Ag113": [2.02, 4.13, 1.78]}}]}